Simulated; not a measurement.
{"formula": "LaPt2Sb", "space_group": "Pnma", "property": "relaxed structure and formation energy", "method": {"name": "r²SCAN", "program": "our DFT code", "known_error": "On compounds other than oxides and halides in our tests, it missed measured formation enthalpies by 0.06 eV per atom and volumes by 1.6% on average. Its competing phases and elements may have used any of our builds. Put on one zero, their energies agreed within 0.13 meV per atom in nine of ten, but about one magnetic run in fifty ended in another state."}, "notes": ["A learned potential took the relaxation's first steps, and DFT finished it. No distortion of lower symmetry was looked for, except any that an order of spins or orbitals brings, so the crystal may be unstable against one.", "The values with spin–orbit coupling rest on a further run, with no atom moved. All the others leave it out. In our tests on six compounds, our DFT code and VASP differed by 0.01 eV per atom on average in the coupling's effect on the formation energy.", "The hull is built from a list of measured and predicted phases of these elements, in the same method. Most of those were relaxed by a learned potential and then loosely by DFT, which in a few left the potential's cell as it was.", "In our tests the cohesive energies of 22 transition metals missed by 0.4 eV per atom on average, and a compound carries its elements' errors in proportion.", "The states at the Fermi level are averaged over about 0.1 eV.", "The formation energy is relative to double hcp La, fcc Pt and rhombohedral Sb.", "Our list of phases has no other structure of this formula, so none was compared."], "values": {"formation_energy_eV_per_atom": -1.026, "energy_above_hull_meV_per_atom": 76, "cohesive_energy_eV_per_atom": 5.49, "band_gap_eV": 0.0, "states_at_fermi_level_per_eV_per_atom": 0.16, "unenhanced_sommerfeld_coefficient_mJ_per_K2_per_mol_of_atoms": 0.37, "density_g_per_cm3": 12.07, "volume_Å3_per_atom": 22.38, "magnetic_order": "none", "formation_energy_with_spin_orbit_eV_per_atom": -0.981, "band_gap_with_spin_orbit_eV": 0.0, "states_at_fermi_level_with_spin_orbit_per_eV_per_atom": 0.17, "dimensions_of_bonding": 3, "is_polar": false, "nearest_neighbours_Å": {"Pt–Sb": 2.64, "La–Pt": 3.06}, "neighbours": {"La": "8 Pt at 3.06 to 3.33 Å and 3 Sb (1 at 3.34, 1 at 3.40 and 1 at 3.58 Å) [2 more Sb at 3.73 Å]", "Pt": "3 Sb (1 at 2.64, 1 at 2.73 and 1 at 2.94 Å), 3 Pt (1 at 2.80 and 2 at 3.34 Å) and 4 La at 3.06 to 3.33 Å", "Sb": "6 Pt (2 at 2.64, 2 at 2.73 and 2 at 2.94 Å) and 3 La (1 at 3.34, 1 at 3.40 and 1 at 3.58 Å) [2 more La at 3.73 Å]"}, "lowest_mixture_of_other_formulas": [{"formula": "LaPtSb", "space_group": "P6_3mc", "share_of_atoms": 0.583, "formation_energy_eV_per_atom": -1.339, "structure_is_by_analogy": true}, {"formula": "LaPt5", "space_group": "P6/mmm", "share_of_atoms": 0.333, "formation_energy_eV_per_atom": -0.83, "structure_is_from": "the Materials Project"}, {"formula": "PtSb2", "space_group": "Pa-3", "share_of_atoms": 0.083, "formation_energy_eV_per_atom": -0.53, "structure_is_from": "the Materials Project"}], "energy_above_that_mixture_meV_per_atom": 76}, "structure": {"cell": {"a": 8.017, "b": 6.992, "c": 6.388}, "sites": [["La", "4c", 0.0283, 0.25, 0.1638], ["Pt", "8d", 0.2059, 0.0497, 0.5587], ["Sb", "4c", 0.3931, 0.25, 0.841]], "relaxed_in": "r²SCAN", "before_relaxation": {"source": "a calculated one from the Alexandria database", "space_group": "Pnma", "cell": {"a": 8.032, "b": 7.058, "c": 6.376}, "sites": [["La", "4c", 0.0282, 0.25, 0.1637], ["Pt", "8d", 0.2048, 0.0483, 0.5578], ["Sb", "4c", 0.3961, 0.25, 0.8374]]}}, "notes_on_the_results": {"notes": ["No lower state came from starting with parallel spins.", "It has no gap, as the valence and conduction bands overlap, by at least 0.32 eV.", "With spin–orbit coupling it has no gap, as the valence and conduction bands overlap by at least 0.26 eV. Without it there is none, as they overlap by at least 0.32 eV. The two overlaps come from different k-points, so a change in them needn't all be the coupling's."]}, "run_times": {"relaxation_and_ground_state": ["The learned potential PET-MAD, first guess at the structure, which DFT may not use (16 atoms): 9 s on 4 vCPUs (Intel Xeon).", "Our DFT code, r²SCAN single point, 2 runs (16 atoms): 19 s (96 k-points, light settings) and 46 s (36 k-points, spin-polarised) on 4 vCPUs (Intel Xeon).", "Our DFT code, r²SCAN single point, 3 runs (16 atoms): from 18 s (96 k-points, spin-polarised, light settings) to 21 s (252 k-points) on 16 vCPUs (Intel Xeon), summing to 58 s.", "Our DFT code, r²SCAN relaxation (16 atoms, 120 k-points, 7 steps): 26 s on 16 vCPUs (Intel Xeon).", "Our DFT code, r²SCAN single point with band energies, 4 runs (16 atoms, 120 k-points): from 6 s (bands at 20 k-points) to 23 s (bands at 382 k-points) on 16 vCPUs (AMD EPYC), summing to 51 s.", "Our DFT code, r²SCAN single point with density of states (16 atoms, 54 k-points, 432-point k-mesh for the density of states): 8 s on 16 vCPUs (AMD EPYC).", "Our DFT code, r²SCAN+SOC single point with density of states (16 atoms, 54 k-points, 432-point k-mesh for the density of states): 86 s on 16 vCPUs (Intel Xeon).", "Our DFT code, r²SCAN+SOC single point with band energies (16 atoms, 54 k-points, bands at 16 k-points): 50 s on 16 vCPUs (Intel Xeon).", "Together these used 79 vCPU-minutes."]}}